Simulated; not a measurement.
{"formula": "Co2Sn3", "space_group": "P6_3/mmc", "property": "magnetocrystalline anisotropy and orbital moments", "method": {"name": "r²SCAN with spin–orbit coupling, in the projected form, by second variation, summed by tetrahedra", "program": "dft", "known_error": "On 20 ferromagnetic metals in our tests, given their measured structures and orders, it had the measured easy direction for 16 and the anisotropy constant within a factor of two for 10, but another order can reverse its sign. r²SCAN has no unique form for spins that can tilt. On 60 random magnets with small cells, in the DFT code but with smearing, older PAW data and coarser k-meshes, the spin–orbit part in its multicollinear form, which we trust less, differed from the projected form's by a median of 21%, and had the other sign for 6. In the projected form, second variation came within 10% of self-consistent runs for 56 of the 58 of those that had both."}, "notes": ["The anisotropy is for 0 K, and includes the dipolar energy. We haven't tested the orbital moments against measurements.", "An element's sites are numbered as they come in the structure.", "The remaining notes are on the crystal's structure and ground state.", "r²SCAN puts the magnetic metals Cr, Fe and Co too low in energy beside many of their compounds, so one that has been made can seem unstable, most of all where that element is among its competing phases. r²SCAN puts grey tin, the reference for Sn, about 0.1 eV per atom too far below white tin, the metal (against the real difference in Mehl et al., arXiv:2010.07168). So a metal's formation energy can be about 0.1 eV too high for each Sn atom, as our fit to measured intermetallics also finds, with a wide scatter. That changes its energy above the hull only where elemental Sn is a competing phase.", "r²SCAN can give a metal moments that are too large, or that the real one lacks, and can choose the wrong order."], "structure": {"cell": {"a": 4.19, "c": 12.395}, "sites": [["Co", "4f", "1/3", "2/3", 0.1556], ["Sn", "2b", 0, 0, 0.25], ["Sn", "4f", "1/3", "2/3", 0.5701]], "relaxed_in": "r²SCAN", "starting_structure": "a calculated one from the Alexandria database"}, "values": {"anisotropy_constant_MJ_per_m3": -2.26, "anisotropy_energy_meV_per_magnetic_atom": -0.66, "easy_plane_at_right_angles_to": "c", "direction_is_clear_of_the_k_point_error": true, "orbital_moments_μB": {"spins along c": {"Co": 0.038, "Sn1": -0.001, "Sn2": -0.002}, "spins along a": {"Co": 0.08, "Sn1": -0.005, "Sn2": -0.001}}}, "ground_state": {"method": "r²SCAN", "program": "dft", "energy_above_hull_meV_per_atom": 89, "magnetic_order": "antiferromagnetic"}, "notes_on_the_results": {"notes": ["In the calculated order, spins are parallel out to 4.19 Å, and opposed in all of the Co–Co pairs at 4.55 Å and in none at 4.80 Å. The real crystal's pattern can be another.", "Spin–orbit coupling is added to the collinear state by second variation. In r²SCAN the spin moments within atomic spheres are Co ±1.11, Sn1 ±0.04, Sn2 ±0.04 μB.", "The spins lie in the plane at right angles to c. Along c they cost 0.66 meV per magnetic atom more, so K = −2.26 MJ/m³, to within about 0.05 from the k-points and how they are summed.", "In meV per magnetic atom, the energy along a less that along c is made of −0.66 from spin–orbit coupling in second variation with smearing, +0.00 from removing the smearing and +0.00 from the dipolar fields between the atoms (without a sample's shape). Half the change in each element's spin–orbit energy is Co −0.36, Sn −0.28. That splits what two elements cause together equally between them, and would add up to the first part if second order were exact.", "Orbital moments are means over a site's atoms, projected on orthogonalised (Löwdin) atomic orbitals, in second variation, and positive where parallel to the atom's spin.", "The dipolar part is summed over the spin density of the run without spin–orbit coupling. It leaves out each atom's field on itself, taking an atom to be all the points that lie nearest to it.", "In its projected form, r²SCAN sees the spin density only along the direction that is being tested, so a tilt of the spins away from that direction has no exchange field.", "The finest k-mesh has 1,944 points. The directions' energies are summed on it by tetrahedra, which have no smearing but converge more slowly with the k-mesh. The density, the spin and orbital moments and the elements' shares have a Gaussian smearing of 0.1 eV. The PAW data and the cutoff, of 561 eV, are the defaults of the DFT code."]}, "run_times": {"this_property": ["r²SCAN single point (10 atoms, 243 k-points, spin-polarised): 25 s on 4 vCPUs (Intel Xeon).", "NumPy and SciPy, dipolar sum over the spin density: 6 s on 4 vCPUs (Intel Xeon).", "r²SCAN single point with force-theorem magnetic anisotropy, continued from the converged state (10 atoms, 243 k-points, 1,944-point k-mesh for the non-self-consistent bands, spin-polarised): 3.6 min on 4 vCPUs (Intel Xeon).", "Together these used 17 vCPU-minutes."]}}